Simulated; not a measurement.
{"formula": "SrNi2Ti2O7", "space_group": "Fmm2", "property": "band gap and magnetic moments under pressure", "method": {"name": "r²SCAN+U (U = 2.4 eV on Ni and 1.4 eV on Ti), from cells of slightly less and more volume with the shape and atoms relaxed, at 0 K", "program": "dft", "known_error": "In our tests of r²SCAN on nine mostly stiff crystals without moments, the gap's dE/d ln V was on average 1.0 eV from the measured one and its dE/dP 7 meV per GPa, though a soft crystal's error per GPa can be many times that, and those tests say nothing of a magnet's slopes."}, "notes": ["The remaining notes are on the crystal's structure and ground state.", "In our tests on oxides of divalent Mn or Ni, the gap in r²SCAN with a U was mostly too narrow, by up to 1.8 eV.", "r²SCAN+U can choose the wrong magnetic order, or give one to a crystal that really has none."], "caution": "Some of these results are doubtful; see the notes after them.", "structure": {"cell": {"a": 5.697, "b": 16.204, "c": 5.732}, "sites": [["Sr", "4a", 0, 0, 0], ["Ni", "8b", 0.25, 0.25, 0.2183], ["Ti", "8c", 0, 0.1161, 0.5056], ["O", "4a", 0, 0, 0.4599], ["O", "8c", 0, 0.237, 0.466], ["O", "16e", 0.2455, 0.1174, 0.7187]], "relaxed_in": "r²SCAN+U (U = 2.4 eV on Ni and 1.4 eV on Ti)", "starting_structure": "a calculated one from the Alexandria database"}, "values": {"gap_slope_with_pressure_meV_per_GPa": -35.8, "gap_slope_with_log_volume_eV": 5.1, "least_direct_gap_slope_with_log_volume_eV": null, "log_moment_slope_with_log_volume": 0.08, "hydrostatic_bulk_modulus_GPa": 142}, "ground_state": {"method": "r²SCAN+U", "program": "dft", "energy_above_hull_meV_per_atom": 45, "band_gap_eV": 2.97, "magnetic_order": "antiferromagnetic"}, "notes_on_the_results": {"notes": ["With 2% less and more volume (steps of 0.02 in ln V), and the shape and atoms relaxed, in the same magnetic order, the pressure changes by +3.01 and −2.69 GPa, which is a bulk modulus of 142 GPa. Each 1% of volume changes a by 0.33%, b by 0.27% and c by 0.39%.", "The r²SCAN+U gap changes by −103 meV when squeezed and by +100 meV when stretched, so dE/d ln V is 5.10 eV and dE/dP is −35.8 meV per GPa.", "The least direct gap changes by −89 meV when squeezed and by +68 meV when stretched. Those make no single slope. The squeezed side alone gives a dE/d ln V of 4.44 eV and the stretched side 3.40, and neither counts as a result.", "The integral of the spin density's size, which is 0.32 μB per atom, changes by −0.17% when squeezed and by +0.16% when stretched, so d ln m/d ln V is 0.08.", "The remaining notes are on the crystal's structure and ground state.", "The crystal's relaxation began in space group Imm2 with 12 atoms in the primitive cell, and didn't keep that symmetry."]}, "run_times": {"this_property": ["r²SCAN+U relaxation in a fixed cell, 9 runs (24 atoms, 160 k-points, spin-polarised): from 49 s (1 step) to 6.9 min (4 steps) on 16 vCPUs, summing to 32 min.", "r²SCAN+U single point with band energies, 3 runs (24 atoms, 160 k-points, spin-polarised): from 68 s (bands at 53 k-points) to 2.0 min (bands at 72 k-points) on 16 vCPUs (Intel Xeon), summing to 4.5 min.", "Together these used 9.6 vCPU-hours."]}}